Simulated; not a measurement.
{"formula": "RbTiP2O7", "space_group": "P2_1/c", "property": "band gap and magnetic moments under pressure", "method": {"name": "r²SCAN+U (U = 1.4 eV on Ti), from cells of slightly less and more volume with the shape and atoms relaxed, at 0 K", "program": "dft", "known_error": "In our tests of r²SCAN on nine mostly stiff crystals without moments, the gap's dE/d ln V was on average 1.0 eV from the measured one and its dE/dP 7 meV per GPa, though a soft crystal's error per GPa can be many times that, and those tests say nothing of a magnet's slopes."}, "notes": ["The remaining notes are on the crystal's structure and ground state.", "r²SCAN+U can choose the wrong magnetic order, or give one to a crystal that really has none.", "A U can give moments to a compound with one d electron that really has none, as it does the metal SrVO₃, and VO₂, whose ions really pair."], "caution": "Some of these results are doubtful; see the notes after them.", "structure": {"cell": {"a": 7.55, "b": 10.335, "c": 8.282, "beta": 105.6}, "sites": [["Rb", "4e", 0.1879, 0.1825, 0.0538], ["Ti", "4e", 0.2362, 0.6005, 0.2594], ["P", "4e", 0.1328, 0.5976, 0.8287], ["P", "4e", 0.438, 0.6361, 0.687], ["O", "4e", -0.002, 0.5016, 0.2735], ["O", "4e", 0.0832, 0.7333, 0.7603], ["O", "4e", 0.1494, 0.5893, 0.0141], ["O", "4e", 0.3234, 0.6069, 0.5094], ["O", "4e", 0.3335, 0.5624, 0.8075], ["O", "4e", 0.371, 0.0785, 0.7722], ["O", "4e", 0.4469, 0.7209, 0.2312]], "relaxed_in": "r²SCAN+U (U = 1.4 eV on Ti)", "starting_structure": "a calculated one from the Materials Project"}, "values": {"gap_slope_with_pressure_meV_per_GPa": -6.2, "gap_slope_with_log_volume_eV": 0.34, "least_direct_gap_slope_with_log_volume_eV": 0.34, "log_moment_slope_with_log_volume": 0.04, "hydrostatic_bulk_modulus_GPa": 54.0}, "ground_state": {"method": "r²SCAN+U", "program": "dft", "energy_above_hull_meV_per_atom": 0, "band_gap_eV": 1.94, "magnetic_order": "ferromagnetic", "kind_of_order_is_decided_in_this_method": false}, "notes_on_the_results": {"notes": ["With 2% less and more volume (steps of 0.02 in ln V), and the shape and atoms relaxed, in the same magnetic order, the pressure changes by +1.12 and −1.04 GPa, which is a bulk modulus of 54.0 GPa. Each 1% of volume changes a by 0.46%, b by 0.32% and c by 0.26%, and the angles too.", "The r²SCAN+U gap changes by −6 meV when squeezed and by +7 meV when stretched, so dE/d ln V is 0.34 eV and dE/dP is −6.2 meV per GPa.", "The gap stays direct, so the least direct gap has nearly the same slope.", "The integral of the spin density's size, which is 0.10 μB per atom, changes by −0.07% when squeezed and by +0.08% when stretched, so d ln m/d ln V is 0.04. The net moment doesn't change.", "A slope of under 1 eV in the volume is within the method's error, so even its sign is unsure.", "The remaining notes are on the crystal's structure and ground state.", "The magnetic order is undecided, since the lowest states are too close to rank with confidence.", "The gap depends on the order: in r²SCAN+U and on the same k-points, another state, with opposed spins and no net moment, has a gap that is 0.20 eV wider."]}, "run_times": {"this_property": ["r²SCAN+U relaxation in a fixed cell, 7 runs (44 atoms, 72 k-points, spin-polarised): from 73 s (2 steps) to 4.3 min (7 steps) on 16 vCPUs (AMD EPYC), summing to 19 min.", "r²SCAN+U single point with band energies, 3 runs (44 atoms, 72 k-points, spin-polarised): from 74 s (bands at 41 k-points) to 94 s (bands at 58 k-points) on 16 vCPUs (AMD EPYC), summing to 4.1 min.", "Together these used 6.2 vCPU-hours."]}}